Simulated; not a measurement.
{"formula": "Cu2Mg3Cl8", "space_group": "C2/m", "property": "refractive index and optical absorption", "method": {"name": "r²SCAN+rVV10 by independent particles, moved to HSE06's gap, without excitons, local fields, phonons or spin–orbit coupling", "program": "dft", "known_error": "In our tests on 54 crystals with direct gaps over 1.2 eV, it missed the refractive index measured below the gap by 3% on average, while Abbe numbers were about a quarter too high, and absorption near the edge was often only half the measured."}, "notes": ["Local fields would lower the index and the absorption most for light polarised perpendicular to its layers. In our tests on four layered semiconductors, that index less the one within the layers was 0.2 to 0.6 too high, so a large birefringence may be half the real one, and a small one many times too small or of the wrong sign.", "The onsets rest on HSE06's gap, which is too narrow in such halides, and leave out excitons, which lower a real edge and so take back part of that error. In our tests on five, that gap lay from 1.5 eV under the measured edge of absorption to 0.3 above it.", "The remaining notes are on the crystal's structure and ground state.", "r²SCAN binds monovalent Cu in halides too weakly against divalent Cu and the metal, by 0.3 to 0.5 eV for each Cu atom in our tests against measurement. So it makes the real CuCl, CuBr and CuI unstable, and halides with less Cu too stable.", "r²SCAN+rVV10 puts Cu's and Ag's filled d levels too high, so such a compound's gap is typically 1 to 2 eV too narrow, and can close."], "values": {"refractive_index_at_long_wavelengths": 1.78, "electronic_permittivity": 3.15, "refractive_index_at_589_nm": 1.8, "refractive_index_at_589_nm_by_polarisation": {"nearly perpendicular to the bc plane": 1.78, "at 4° from c": 1.81, "along b": 1.81}, "birefringence_at_long_wavelengths": 0.032, "birefringence_at_589_nm": 0.031, "abbe_number": 43, "onset_of_direct_absorption_at_1_per_μm_eV": 4.86, "onset_above_band_gap_eV": 0.2, "onset_of_direct_absorption_at_10_per_μm_eV": 5.39, "direct_absorption_at_589_nm_per_μm": 0, "efficiency_of_an_ideal_solar_cell_0.5_μm_thick_by_direct_absorption_percent": 0.0}, "structure": {"cell": {"a": 12.438, "b": 7.336, "c": 6.334, "beta": 110.15}, "sites": [["Cu", "4i", 0.3872, 0, 0.9248], ["Mg", "2a", 0, 0, 0], ["Mg", "4h", 0, 0.2522, 0.5], ["Cl", "4i", 0.1178, 0, 0.7476], ["Cl", "4i", 0.3772, 0, 0.2725], ["Cl", "8j", 0.1203, 0.2354, 0.2572]], "relaxed_in": "r²SCAN+rVV10", "starting_structure": "a calculated one from the Alexandria database"}, "ground_state": {"method": "r²SCAN+rVV10", "program": "dft", "energy_above_hull_meV_per_atom": 20, "magnetic_order": "none"}, "notes_on_the_results": {"notes": ["Every transition is moved up by 1.44 eV, which makes the least direct gap 4.68 eV, as in HSE06. That is also its band gap, to within 0.02 eV.", "The transition across r²SCAN+rVV10's least direct gap, at Γ, is forbidden or nearly so: its Kane energy 2|p|²/m is under 0.01 eV. The first transition at that point whose mean Kane energy is 1 eV or more lies 2.30 eV higher.", "Some polarisation reaches 1 per μm at 4.75 eV, and at 4.99 eV all of them do, a spread of 0.24 eV. The first polarisation lies along b and the last nearly perpendicular to the bc plane, 90° apart.", "Up to 12 eV, the mean ε₂, smoothed by 0.1 eV, has peaks of 1.1 at 5.7 eV and 5.9 at 10.8 eV."]}, "run_times": {"this_property": ["HSE06 single point with band energies (13 atoms, 3×3×3 k-mesh, bands at 5 k-points): 21 s on 16 vCPUs (Intel Xeon).", "r²SCAN+rVV10 single point with independent-particle optics (13 atoms, 64 k-points, 114 bands, k·p interpolation between the k-points): 1.7 min on 4 vCPUs (Intel Xeon).", "r²SCAN+rVV10 single point with independent-particle optics (13 atoms, 64 k-points, 1 k-point for the optics, 25 empty bands): 60 s on 4 vCPUs (Intel Xeon).", "Together these used 16 vCPU-minutes."]}}